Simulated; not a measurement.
{"material": "amorphous Si₄₀As₂₄Se₃₆", "family": "infrared chalcogenide glasses", "design": {"base": "Se", "second": "Si", "second_percent": 40, "third": "As", "third_percent": 24, "fourth": null, "fourth_percent": 0}, "nominal_atomic_percent": {"As": 24.0, "Se": 36.0, "Si": 40.0}, "method": "One cell of this glass, which learned potentials quenched from the melt and DFT then relaxed. One cell's values scatter about the glass's. The melts were cooled under a load, which was chosen to bring six trial glasses near their measured densities. So fast a quench leaves more disorder than a real glass has, and the composition may really crystallise or unmix. VASP then calculated the cells in r²SCAN+rVV10 at one k-point, without spin. A cell counts as relaxed if no force is over 0.15 eV/Å. A learned potential proposes how the ions follow a strain or a field, and directions in which it slides are pinned. That can leave one cell's modulus a fifth too high. The moduli are Voigt's averages, an upper bound. Neighbours are counted within 0.4 Å of the sum of their covalent radii but not across four-membered rings, and their means are over the atoms. The mean bond length averages each kind of bond's median. The formation energy is from the elements' crystals and molecules, whose runs had their own cutoff and k-meshes, with no correction. The electrons' responses are plain r²SCAN's. The spectrum is of independent electrons on a finer mesh, with the empty bands raised by HSE06's shift. Tauc's line is fitted where α is 100,000 to 400,000 per cm. The index is at 1550 nm, from that spectrum alone. The index leaves out the defects' absorption, below the Tauc gap or under 0.25 eV in r²SCAN. A nearly gapless cell's index can be a fifth from the others'.", "check_against_measurements": {"summary": "Against measurements on chalcogenide films and glasses, this method's mean error, and its root-mean-square error in a change, were: density 3% low and 4% (32 cases, and 1 with no value); Young's modulus 14% low and 20% (32 cases); index 7% high and 11% (18 cases); dielectric constant κ 4% high and 24% (8 cases, and 2 with no value); Tauc gap 22% low and 29% (27 cases). Over amorphous materials of all sorts, they were 1% high and 2% for 50 bond lengths, and 1% high and 13% for 53 coordination numbers. Between like materials the Tauc gap did no better than predicting no change. There were too few cases to judge dielectric constant κ. No formation energy or thermal conductivity was compared.", "properties": {"density": {"bar": "met", "least_change_taken_as_resolved": "10%"}, "Young's modulus": {"bar": "missed, with an error in a change of 20%, against a bar of 13% and 44% for predicting no change", "least_change_taken_as_resolved": "22%"}, "refractive index": {"bar": "missed, with an error in a change of 11%, against a bar of 3.5% and 22% for predicting no change", "least_change_taken_as_resolved": "13%"}, "mean bond length": {"bar": "missed, with an error in a change of 2.7% among films, against a bar of 2% and 22% for predicting no change", "least_change_taken_as_resolved": "4%"}, "mean coordination number": {"bar": "missed, with an error in a change of 13% (15% among films), against a bar of 10% and 69% for predicting no change", "least_change_taken_as_resolved": "17%"}}, "failed": {"Tauc gap, between like materials": "an error in a change of 29%, against a bar of 9% and 24% for predicting no change"}}, "atoms_in_the_cell": {"As": 24, "Se": 36, "Si": 40}, "density_g_per_cm3": 3.532, "youngs_modulus_gpa": 33.399, "mean_coordination": 3.04, "mean_bond_length_angstrom": 2.359, "formation_energy_ev_per_atom": -0.155, "static_dielectric_constant": 8.516, "refractive_index": 2.689, "tauc_gap_ev": 1.925, "bulk_modulus_gpa": 23.258, "shear_modulus_gpa": 13.247, "electronic_dielectric_constant": 6.856, "hse06_gap_between_levels_at_gamma_ev": 1.586, "failures": [], "structure_from_the_learned_potential": {"cubic_cell_side_angstrom": 13.886, "positions_angstrom": {"As": [[0.439, 5.951, 2.318], [2.221, 4.145, 11.153], [11.486, 12.271, 5.819], [7.633, 13.506, 3.714], [7.733, 11.12, 6.171], [7.656, 13.473, 0.229], [8.837, 8.13, 3.548], [7.467, 13.59, 6.191], [4.197, 0.478, 4.22], [8.813, 2.889, 13.558], [5.111, 8.185, 5.968], [8.986, 11.501, 4.039], [6.054, 11.743, 13.51], [3.653, 13.356, 1.967], [11.847, 3.454, 11.17], [5.508, 10.471, 2.922], [12.845, 0.162, 11.044], [9.112, 7.125, 7.906], [2.291, 9.631, 9.953], [12.818, 9.848, 3.53], [10.753, 0.626, 12.273], [13.827, 12.177, 12.311], [5.895, 6.059, 3.01], [8.536, 6.715, 13.734]], "Se": [[10.454, 8.546, 6.394], [6.354, 2.749, 2.654], [11.85, 8.045, 0.672], [3.088, 0.738, 11.879], [2.246, 5.273, 0.848], [0.58, 7.672, 12.107], [1.49, 9.676, 1.031], [13.862, 3.597, 5.498], [5.304, 4.638, 13.351], [4.692, 8.154, 0.121], [10.584, 5.211, 8.176], [13.723, 9.803, 7.484], [9.951, 10.653, 13.474], [3.51, 7.512, 9.969], [11.239, 10.968, 9.494], [12.095, 3.109, 1.144], [0.426, 2.145, 8.717], [6.749, 8.849, 11.039], [0.224, 5.76, 8.734], [6.411, 1.549, 10.886], [0.521, 1.023, 3.539], [1.949, 12.724, 9.113], [9.49, 4.79, 2.936], [10.108, 0.721, 8.68], [2.808, 13.433, 5.913], [8.395, 12.335, 10.554], [8.129, 4.787, 10.606], [3.266, 10.703, 11.905], [5.613, 11.844, 9.165], [11.044, 13.63, 2.213], [3.246, 4.07, 6.859], [13.117, 13.336, 7.185], [0.129, 6.843, 5.568], [7.996, 5.744, 6.266], [10.312, 1.898, 5.246], [11.02, 7.302, 11.184]], "Si": [[6.553, 11.171, 11.19], [12.753, 4.335, 13.17], [11.843, 13.158, 9.073], [9.478, 1.092, 3.257], [8.064, 6.39, 2.136], [9.295, 12.662, 12.619], [6.888, 8.35, 13.279], [7.792, 10.048, 2.649], [7.805, 10.257, 0.331], [0.259, 9.106, 5.378], [0.076, 3.853, 10.156], [10.39, 5.243, 10.443], [11.963, 0.876, 0.45], [1.076, 3.865, 7.428], [0.202, 13.765, 0.209], [11.513, 10.344, 7.334], [1.269, 13.163, 2.229], [3.325, 1.764, 1.294], [3.455, 8.051, 4.162], [6.968, 7.198, 4.808], [9.798, 0.04, 6.509], [6.927, 1.521, 12.967], [8.56, 2.912, 2.025], [4.98, 8.189, 2.414], [1.861, 6.293, 4.166], [1.709, 1.589, 13.539], [2.159, 4.043, 4.798], [3.586, 11.296, 6.187], [2.087, 12.614, 11.39], [5.592, 10.445, 5.315], [1.168, 3.891, 13.239], [12.482, 6.699, 12.843], [13.765, 8.297, 1.92], [7.565, 4.754, 12.876], [1.021, 10.924, 2.939], [3.531, 11.118, 8.575], [5.417, 2.58, 0.549], [2.288, 9.99, 4.711], [2.578, 2.083, 3.481], [1.699, 6.361, 10.624]]}}, "structure_relaxed_by_dft": {"cubic_cell_side_angstrom": 13.942, "positions_angstrom": {"As": [[0.47, 6.003, 2.342], [2.207, 4.191, 11.199], [11.516, 12.315, 5.838], [7.658, 13.547, 3.728], [7.813, 11.135, 6.176], [7.671, 13.526, 0.254], [8.84, 8.152, 3.549], [7.514, 13.621, 6.209], [4.233, 0.472, 4.221], [8.814, 2.841, 13.638], [5.128, 8.218, 5.992], [9.06, 11.545, 4.031], [6.093, 11.765, 13.569], [3.673, 13.41, 1.954], [11.888, 3.475, 11.222], [5.535, 10.535, 2.944], [12.873, 0.171, 11.072], [9.161, 7.182, 7.912], [2.293, 9.679, 9.974], [12.908, 9.877, 3.543], [10.791, 0.658, 12.317], [13.864, 12.254, 12.355], [5.908, 6.085, 3.011], [8.56, 6.714, 13.798]], "Se": [[10.49, 8.599, 6.391], [6.373, 2.753, 2.696], [11.936, 8.1, 0.664], [3.081, 0.741, 11.946], [2.254, 5.322, 0.833], [0.56, 7.72, 12.136], [1.526, 9.72, 1.045], [13.927, 3.604, 5.539], [5.357, 4.662, 13.452], [4.723, 8.201, 0.131], [10.609, 5.245, 8.221], [13.77, 9.852, 7.495], [10.005, 10.73, 13.567], [3.49, 7.556, 9.99], [11.268, 11.013, 9.522], [12.142, 3.134, 1.151], [0.416, 2.164, 8.764], [6.793, 8.875, 11.114], [0.197, 5.765, 8.771], [6.364, 1.576, 10.953], [0.535, 1.016, 3.547], [2.015, 12.815, 9.14], [9.522, 4.803, 2.928], [10.149, 0.721, 8.694], [2.839, 13.482, 5.935], [8.429, 12.396, 10.633], [8.171, 4.745, 10.679], [3.265, 10.767, 11.948], [5.668, 11.82, 9.186], [11.095, 13.709, 2.208], [3.262, 4.056, 6.874], [13.177, 13.376, 7.211], [0.146, 6.868, 5.581], [8.025, 5.815, 6.274], [10.323, 1.911, 5.242], [11.024, 7.305, 11.275]], "Si": [[6.596, 11.211, 11.257], [12.806, 4.344, 13.223], [11.883, 13.201, 9.091], [9.496, 1.092, 3.257], [8.084, 6.407, 2.143], [9.324, 12.74, 12.697], [6.932, 8.368, 13.351], [7.818, 10.089, 2.657], [7.852, 10.279, 0.338], [0.286, 9.13, 5.401], [0.056, 3.882, 10.202], [10.411, 5.255, 10.494], [12.009, 0.902, 0.447], [1.093, 3.874, 7.465], [0.198, 13.826, 0.203], [11.556, 10.4, 7.356], [1.284, 13.213, 2.221], [3.338, 1.778, 1.3], [3.471, 8.093, 4.176], [6.973, 7.242, 4.798], [9.852, 0.036, 6.521], [6.9, 1.48, 13.023], [8.586, 2.911, 2.036], [4.999, 8.242, 2.425], [1.893, 6.311, 4.183], [1.707, 1.614, 13.598], [2.166, 4.047, 4.81], [3.629, 11.342, 6.216], [2.079, 12.678, 11.431], [5.639, 10.482, 5.337], [1.167, 3.919, 13.292], [12.537, 6.72, 12.894], [13.847, 8.34, 1.926], [7.618, 4.738, 12.95], [1.051, 10.965, 2.957], [3.563, 11.174, 8.608], [5.446, 2.589, 0.572], [2.308, 10.04, 4.754], [2.598, 2.086, 3.494], [1.677, 6.395, 10.662]]}}, "run_times": ["melt and quench on a learned NEP in LAMMPS, and an anneal on PET-MAD-S 1.6, 6 runs (100 atoms): 1,174 to 1,411 s each on 4 vCPUs (AMD EPYC).", "r²SCAN+rVV10 relaxation in VASP, 6 runs (100 atoms): 239 to 1,836 s each on 16 vCPUs (AMD EPYC, Intel Xeon).", "r²SCAN response to a field in VASP, 4 runs (100 atoms): 1,547 to 1,639 s each on 16 vCPUs (AMD EPYC).", "r²SCAN+rVV10 force constants in VASP, 4 runs (100 atoms): 443 to 770 s each on 16 vCPUs (AMD EPYC, Intel Xeon).", "r²SCAN+rVV10 elastic constants in VASP, 6 runs (100 atoms): 708 to 1,262 s each on 16 vCPUs (AMD EPYC, Intel Xeon).", "HSE06 levels in VASP, 4 runs (100 atoms): 86 to 174 s each on 16 vCPUs (AMD EPYC, Intel Xeon).", "r²SCAN optical spectrum in VASP, 4 runs (100 atoms): 341 to 521 s each on 16 vCPUs (AMD EPYC, Intel Xeon)."]}